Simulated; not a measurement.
{"formula": "Na2CdNiCl6", "space_group": "R3", "property": "refractive index and optical absorption", "method": {"name": "r²SCAN+U by independent particles, moved to HSE06's gap, without excitons, local fields, phonons or spin–orbit coupling", "program": "dft", "known_error": "We have no test on magnets, and in our tests on 54 other crystals with direct gaps over 1.2 eV, it missed the refractive index measured below the gap by 3% on average."}, "notes": ["In a magnet one shift for all transitions is crude, and those within an ion's own shell, which colour many such crystals, are missing.", "The onsets share the error of HSE06's gap. In our tests on 44 magnetic insulators of 3d metals, HSE06 missed the measured gap, mostly an edge of absorption, by 0.7 eV on average, and was usually too wide.", "The remaining notes are on the crystal's structure and ground state.", "In our tests on five chlorides and bromides, the gap in r²SCAN with a U was up to 1.5 eV too narrow.", "r²SCAN+U can choose the wrong magnetic order, or give one to a crystal that really has none."], "values": {"refractive_index_at_long_wavelengths": 1.78, "electronic_permittivity": 3.16, "refractive_index_at_589_nm": 1.81, "birefringence_at_long_wavelengths": 0.002, "birefringence_at_589_nm": 0.004, "abbe_number": 30, "onset_of_direct_absorption_at_1_per_μm_eV": 4.3, "onset_above_band_gap_eV": 0.07, "onset_of_direct_absorption_at_10_per_μm_eV": 4.47, "direct_absorption_at_589_nm_per_μm": 0, "efficiency_of_an_ideal_solar_cell_0.5_μm_thick_by_direct_absorption_percent": 0.0}, "structure": {"cell": {"a": 6.694, "c": 17.445}, "sites": [["Na", "3a", 0, 0, 0], ["Na", "3a", 0, 0, 0.4953], ["Cd", "3a", 0, 0, 0.2035], ["Ni", "3a", 0, 0, 0.6999], ["Cl", "9b", 0.008, 0.389, 0.442], ["Cl", "9b", 0.0602, 0.7025, 0.2811]], "relaxed_in": "r²SCAN+U (U = 2.4 eV on Ni)", "starting_structure": "a calculated one from the Alexandria database"}, "ground_state": {"method": "r²SCAN+U", "program": "dft", "energy_above_hull_meV_per_atom": 49, "magnetic_order": "antiferromagnetic"}, "notes_on_the_results": {"notes": ["Every transition is moved up by 0.97 eV, which makes the least direct gap 4.26 eV, as in HSE06. The band gap in HSE06 is 4.24 eV, and without phonons nothing is absorbed between the two.", "The transition across r²SCAN+U's least direct gap is forbidden or nearly so: its Kane energy 2|p|²/m is under 0.01 eV. The first transition at that point whose mean Kane energy is 1 eV or more lies 2.16 eV higher.", "The polarisations' onsets lie close together: their spread, from where one reaches 1 per μm to where all do, is 0.01 eV.", "Up to 11 eV, the mean ε₂, smoothed by 0.1 eV, has peaks of 1.4 at 4.8 eV, 2.3 at 6.5 eV, 2.7 at 8.4 eV and 4.0 at 9.9 eV."]}, "run_times": {"this_property": ["HSE06 single point with band energies (20 atoms, 16 k-points, bands at 2 k-points, spin-polarised): 73 s on 16 vCPUs (Intel Xeon).", "r²SCAN+U single point with independent-particle optics (20 atoms, 108 k-points, 193 bands, k·p interpolation between the k-points, spin-polarised): 2.2 min on 16 vCPUs (Intel Xeon).", "r²SCAN+U single point with independent-particle optics (20 atoms, 108 k-points, 1 k-point for the optics, 49 empty bands, spin-polarised): 51 s on 16 vCPUs (Intel Xeon).", "Together these used 68 vCPU-minutes."]}}